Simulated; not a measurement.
{"formula": "AgIn5Ga", "space_group": "C2/c", "property": "electric field gradients and quadrupole couplings", "method": {"name": "r²SCAN", "program": "dft", "known_error": "In our tests on 74 crystals, 83 quadrupole couplings of various elements lay typically 10% from the measured ones, and within 25% four times in five, though small ones can be far off."}, "notes": ["The gradients are for atoms at rest. Vzz is the tensor's principal value of largest size. A coupling is the size of eQVzz/h, for the isotope's tabulated quadrupole moment Q (Stone, IAEA, INDC(NDS)-0833, 2021). A site's number counts its element's sites in the structure's order.", "Spin–orbit coupling is left out, which can move the gradients at and beside In. In our tests it moved some heavy elements' by next to nothing, and Bi's in Bi₂Se₃ by over half."], "caution": "Some of these results are doubtful; see the notes after them.", "structure": {"cell": {"a": 15.611, "b": 7.238, "c": 6.104, "beta": 103.06}, "sites": [["Ag", "4e", 0, 0.2334, 0.25], ["In", "4e", 0, 0.8399, 0.25], ["In", "8f", 0.1103, 0.4887, 0.5746], ["In", "8f", 0.1798, 0.1068, 0.3674], ["Ga", "4c", 0.25, 0.25, 0]], "relaxed_in": "r²SCAN", "starting_structure": "a calculated one from the Alexandria database"}, "values": {"sites": {"Ag": {"Vzz_1e21_V_per_m2": 1.23, "asymmetry": 0.56}, "In1": {"Vzz_1e21_V_per_m2": 8.42, "asymmetry": 0.89, "isotope": "115In", "quadrupole_coupling_size_MHz": 157, "highest_NQR_line_MHz": 24.4}, "In2": {"Vzz_1e21_V_per_m2": 4.7, "asymmetry": 0.66, "isotope": "115In", "quadrupole_coupling_size_MHz": 87.7, "highest_NQR_line_MHz": 14.1}, "In3": {"Vzz_1e21_V_per_m2": 7.31, "asymmetry": 0.36, "isotope": "115In", "quadrupole_coupling_size_MHz": 137, "highest_NQR_line_MHz": 22.5}, "Ga": {"Vzz_1e21_V_per_m2": 6.76, "asymmetry": 0.38, "Vzz_axis": "at 76° to its shortest bond (to In)", "isotope": "69Ga", "quadrupole_coupling_size_MHz": 28.0, "highest_NQR_line_MHz": 14.3}}}, "ground_state": {"method": "r²SCAN", "program": "dft", "energy_above_hull_meV_per_atom": 57, "magnetic_order": "none"}, "notes_on_the_results": {"notes": ["By Löwdin's projections, Ga's p orbital along the axis of Vzz holds 0.55 electrons, and the two across it 0.71 each on average. These counts move charge from anions to cations, so they compare only between sites with like neighbours, and to about 0.03 electron. In our tests an imbalance of under 0.2 electron followed the gradient poorly.", "At Ag, In1, In2 and In3, a coarser mesh of k-points may change the gradient by up to a quarter, or by 0.04 × 10²¹ V/m² where it is small.", "Where the asymmetry is near 1, Vzz's sign and axis say little."]}, "run_times": {"this_property": ["r²SCAN single point with electric field gradients, 2 runs (14 atoms): 9 s (270 k-points) and 48 s (576 k-points) on 16 vCPUs.", "r²SCAN single point (14 atoms, 270 k-points): 27 s on 16 vCPUs (Intel Xeon).", "Together these used 22 vCPU-minutes."]}}